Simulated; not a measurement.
{"formula": "Zr3CoRu2", "space_group": "P4/mmm", "property": "electric field gradients and quadrupole couplings", "method": {"name": "r²SCAN", "program": "dft", "known_error": "In our tests on 74 crystals, none a known magnet or with a U, 83 quadrupole couplings lay typically 10% from the measured ones, but small ones can be far off, and in four salts with nearly degenerate d orbitals Fe's Mössbauer splittings were mostly 1.6 to 3 times too large."}, "notes": ["The gradients are for atoms at rest. Vzz is the tensor's principal value of largest size. A coupling is the size of eQVzz/h, for the isotope's tabulated quadrupole moment Q (Stone, IAEA, INDC(NDS)-0833, 2021). A site's number counts its element's sites in the structure's order.", "The gradients are those of the magnetic state, whose order, uneven filling of the orbitals or slight distortion can give a site a gradient or an asymmetry that the structure's symmetry forbids. Where it makes a site's atoms differ, the largest is given. An NQR line leaves out the hyperfine field of that order, which would split it.", "The remaining notes are on the crystal's structure and ground state.", "r²SCAN puts the magnetic metals Cr, Fe and Co too low in energy beside many of their compounds, so one that has been made can seem unstable, most of all where that element is among its competing phases.", "r²SCAN can give a metal moments that are too large, or that the real one lacks, and can choose the wrong order."], "caution": "Some of these results are doubtful; see the notes after them.", "values": {"sites": {"Zr1": {"Vzz_1e21_V_per_m2": -0.32, "asymmetry": 0.0, "isotope": "91Zr", "quadrupole_coupling_size_MHz": 1.35, "highest_NQR_line_MHz": 0.406}, "Zr2": {"Vzz_1e21_V_per_m2": null}, "Co": {"Vzz_1e21_V_per_m2": 0.53, "asymmetry": 0.0, "Vzz_axis": "along c", "isotope": "59Co", "quadrupole_coupling_size_MHz": 5.39, "highest_NQR_line_MHz": 1.16}, "Ru": {"Vzz_1e21_V_per_m2": 0.29, "asymmetry": 0.0, "isotope": "101Ru", "quadrupole_coupling_size_MHz": 3.22, "highest_NQR_line_MHz": 0.967}}}, "structure": {"cell": {"a": 3.239, "c": 9.767}, "sites": [["Zr", "1a", 0, 0, 0], ["Zr", "2g", 0, 0, 0.3362], ["Co", "1d", 0.5, 0.5, 0.5], ["Ru", "2h", 0.5, 0.5, 0.1673]], "relaxed_in": "r²SCAN", "starting_structure": "a calculated one from the Alexandria database"}, "ground_state": {"method": "r²SCAN", "program": "dft", "energy_above_hull_meV_per_atom": 9, "magnetic_order": "ferromagnetic"}, "notes_on_the_results": {"notes": ["In 10²¹ V/m², Vzz comes out as +0.12 (asymmetry 0.00) at Zr2. That isn't given as a value, since it changes much with the k-points.", "By Löwdin's projections, Co's d orbitals hold 7.75 electrons, and dxy + dx²−y² − (dxz + dyz)/2 − dz² is −0.02, with z along the axis of Vzz. These counts move charge from anions to cations, so they compare only between sites with like neighbours, and to about 0.03 electron. A positive imbalance makes Vzz more positive, but uneven p orbitals, which aren't counted, often outweigh it.", "At Zr1 and Ru, a coarser mesh of k-points may change the gradient by up to a quarter, or by 0.04 × 10²¹ V/m² where it is small."]}, "run_times": {"this_property": ["r²SCAN single point with electric field gradients, 2 runs (6 atoms, spin-polarised): 30 s (1,800 k-points) and 69 s (3,888 k-points) on 16 vCPUs (AMD EPYC).", "r²SCAN single point (6 atoms, 968 k-points, spin-polarised): 63 s on 4 vCPUs (AMD EPYC).", "Together these used 31 vCPU-minutes."]}}